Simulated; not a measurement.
{"material": "amorphous La₂Hf₂O₇", "defect": "interstitial Cl", "method": "These results are calculated by density functional theory, in the hybrid HSE06 unless a key names another functional. The film is modelled by 6 periodic cells, with no surface, which were chosen from 8 for a low energy and a wide gap. First the learned potential PET-MAD-S 1.6 quenched them from the melt at about 80 K/ps, with springs to keep hot anions from pairing. r²SCAN then aged each by keeping whichever of over 100 local disturbances lowered it, and r²SCAN+rVV10 relaxed it to zero stress. Plain r²SCAN then relaxed its atoms once more. Each site is a random hollow of a cell. The film only relaxes about the defect, and isn't melted or annealed with it, so an impurity that was there during growth may be bonded otherwise. The search can move the defect by a bond or more, and to another place at each charge. Our plane-wave PAW DFT code relaxed each charge at fixed volume and spin, first in r²SCAN (500 eV) from distorted starts and from the neighbouring charges' structures, and then in HSE06 (450 eV) from the best of those, at Γ. Spin–orbit coupling and zero-point motion are left out. Charged cells have Kumagai and Oba's correction, and vertical levels that of Gake et al., both in our own code, with the film's dielectric constants from perturbation theory in r²SCAN, at Γ in one to three of its cells.", "known_error": "In our tests, mostly on vacancies, H and main-group guests in oxides and nitrides, a site's thermodynamic level in HSE06 moved by 0.05 eV in VASP at the same structures (root mean square), by 0.2 in a cell four times as large, and by 0.2 with 60% more starts, which moved a mean of six sites by 0.1. Most hardly moved, and a few by 1 eV or more. Those starts moved HSE06's vertical levels by 0.4 eV, and formation energies in both HSE06 and r²SCAN by 0.2, apart from two sites in Si₃N₄. Where we compared them, HSE06's gaps of such cells lay from about 1.5 eV under measured ones (SiO₂ and AlN) to about 1 over (Nb₂O₅), so whether a level near an edge is in a real film's gap isn't settled.", "check_against_measurements": "In HSE06, eleven vertical levels in amorphous oxides were 0.9 eV from measured absorption, photoemission and detrapping energies (root mean square), which misses our bar of 0.6, though an absorption also has the attraction that these leave out. The error in a change was 1.2 eV, against 2.1 for predicting none. HSE06's thermodynamic levels in two silicate glasses failed against redox potentials in melts: under 80% of pairs were in order, and changes were worse than predicting none. A melt compensates each charge and these cells don't, and the errors follow the defect's charge, by about 1 eV for each unit.", "definitions": "A level is the Fermi level at which two relaxed charges are equal in energy, whatever barrier lies between them. A vertical level keeps the atoms of its first charge, and has no attraction between electron and hole. Each method's edges are its own highest filled and lowest empty levels of the same cell with nothing added. They can be tail states, and they and the film's own traps can lie on the miscoordinated atoms that a fast quench leaves. U is the level at which a charge gains an electron less that at which it loses one. It is given only at sites where every carrier is on or beside the defect, so its mean needn't be the difference of the mean levels. A carrier counts as spread if under about half of it lies in a sphere of 15 atoms' volume. So small a cell can't hold a shallow, hydrogen-like state. A state with no unpaired electron is spin-restricted. Each method has its own state of each charge, which is the lowest that it found, except that one with a spread carrier has to be 0.7 eV lower to count, and one with a carrier trapped elsewhere 0.5 eV. Charges that weren't tried can be lower, as the film itself can trap further carriers. A bond is any contact within 0.45 Å of the covalent radii's sum that no third atom bridges at over 80°. Formation energies have the Fermi level at the method's own valence edge, and exchange atoms with Cl₂ molecules. They leave out what the glass itself gained, where undoing the defect shows a gain. An atom's spin or share is that in its Voronoi cell.", "charges_tried": ["+1", "0", "−1"], "site": "1 of 6", "place_angstrom": [3.79, 1.64, 4.38], "the_host_cells_atoms_by_number_of_bonds_in_r2scan": {"Hf": {"6": 19, "7": 1}, "La": {"5": 1, "6": 3, "7": 10, "8": 6}, "O": {"3": 19, "4": 50, "5": 1}}, "structure_before_relaxing_made_from_the_r2scan_host": {"lattice_angstrom": [[11.608, 0.095, 0.041], [0.098, 11.899, -0.053], [0.039, -0.054, 11.783]], "positions_angstrom": {"Hf1": [2.3, 10.76, 7.06], "Hf2": [0.79, 4.84, 4.9], "Hf3": [5.36, 8.16, 6.42], "Hf4": [9.33, 5.96, 0.59], "Hf5": [12.0, 3.34, 2.04], "Hf6": [7.18, 4.64, 6.72], "Hf7": [10.53, 9.94, 8.45], "Hf8": [11.01, 7.3, 10.28], "Hf9": [6.46, 11.43, 2.83], "Hf10": [2.31, 1.45, 9.1], "Hf11": [8.48, 4.21, 9.74], "Hf12": [7.86, 10.2, 6.38], "Hf13": [11.11, 9.93, 4.59], "Hf14": [5.86, 2.86, 3.51], "Hf15": [9.37, 4.67, 3.54], "Hf16": [5.29, 5.91, 8.94], "Hf17": [5.64, 5.4, 0.43], "Hf18": [10.75, 1.04, 11.01], "Hf19": [11.95, 11.83, 1.99], "Hf20": [5.27, 2.53, 9.49], "La21": [11.95, 7.47, 2.62], "La22": [5.07, 8.8, 0.74], "La23": [3.11, 9.66, 3.96], "La24": [3.27, 1.43, 1.13], "La25": [8.85, 1.22, 4.67], "La26": [11.21, 3.37, 7.79], "La27": [3.75, 5.93, 3.11], "La28": [5.24, 10.35, 9.31], "La29": [2.32, 4.95, -1.04], "La30": [9.91, 7.21, 6.02], "La31": [0.83, 1.23, 5.16], "La32": [8.38, 0.95, 8.76], "La33": [7.75, 7.97, 9.56], "La34": [5.32, 0.71, 6.45], "La35": [3.8, 4.11, 6.44], "La36": [8.78, 10.27, 12.15], "La37": [7.78, 2.22, 0.89], "La38": [1.71, 7.23, 7.32], "La39": [1.63, 10.26, 10.71], "La40": [7.38, 8.02, 3.5], "O41": [5.92, 3.92, 1.78], "O42": [-0.69, 1.63, 12.9], "O43": [8.58, 3.53, 7.79], "O44": [11.54, 5.56, 6.75], "O45": [3.67, 5.67, 0.75], "O46": [4.19, 15.46, 3.96], "O47": [1.38, 4.94, 2.91], "O48": [5.87, 10.18, 6.88], "O49": [4.84, 4.4, 10.46], "O50": [3.82, 1.71, 10.62], "O51": [5.62, 1.35, 1.9], "O52": [7.48, 5.73, 8.66], "O53": [8.1, 0.23, 2.09], "O54": [2.48, 5.85, 5.37], "O55": [5.7, 3.97, 8.1], "O56": [7.17, 2.68, 10.26], "O57": [1.06, -1.17, 5.42], "O58": [7.46, 10.51, 4.42], "O59": [8.72, 0.52, 11.18], "O60": [1.48, 3.27, 9.17], "O61": [9.97, 2.69, 9.98], "O62": [3.13, 11.29, 8.85], "O63": [11.04, 11.21, 0.35], "O64": [1.2, 12.61, 10.5], "O65": [1.77, 3.29, 0.6], "O66": [10.79, 6.0, 4.16], "O67": [0.92, 9.56, 8.04], "O68": [3.4, 5.74, 8.36], "O69": [8.04, 3.09, 3.33], "O70": [9.97, 9.96, 6.36], "O71": [3.36, 8.91, 6.64], "O72": [5.82, 6.83, 1.88], "O73": [8.41, 5.35, 5.27], "O74": [10.23, 4.37, 1.59], "O75": [0.47, -2.08, 2.81], "O76": [10.11, 7.82, 8.42], "O77": [3.9, 2.15, 7.91], "O78": [10.5, -0.09, 9.21], "O79": [8.98, 7.74, 11.55], "O80": [10.99, 9.3, 10.36], "O81": [1.21, 6.81, 9.69], "O82": [12.95, 1.63, 2.8], "O83": [5.53, 7.96, 8.49], "O84": [10.8, 11.91, 3.81], "O85": [3.54, 11.6, 5.65], "O86": [11.29, 6.77, 0.47], "O87": [1.33, 0.75, 7.48], "O88": [7.07, 9.62, 1.88], "O89": [7.77, 0.34, 6.58], "O90": [7.76, 4.86, -0.12], "O91": [0.42, 8.12, 5.25], "O92": [6.01, 0.71, 8.83], "O93": [3.73, 9.47, 10.88], "O94": [9.95, 5.5, 10.23], "O95": [1.49, 3.3, 5.99], "O96": [6.71, 9.75, -0.85], "O97": [11.01, 3.4, 4.01], "O98": [6.22, 1.01, 4.32], "O99": [8.61, 6.21, 2.43], "O100": [5.6, 6.07, 6.63], "O101": [8.39, 10.16, 8.48], "O102": [2.1, 11.41, 1.05], "O103": [6.24, 3.32, 5.58], "O104": [7.49, 8.18, 6.09], "O105": [-1.85, 8.52, 3.77], "O106": [2.62, 7.84, 2.62], "O107": [5.87, 6.81, 10.77], "O108": [10.42, 1.79, 6.3], "O109": [4.63, 10.61, 2.49], "O110": [5.01, 8.07, 4.44], "Cl111": [3.79, 1.64, 4.38]}}, "gap_in_hse06_ev": 5.25, "gap_in_r2scan_ev": 4.15, "levels": [{"charges": "+1/0", "above_valence_edge_in_hse06_ev": 1.3, "below_conduction_edge_in_hse06_ev": 3.95, "above_valence_edge_in_r2scan_ev": 0.46, "notes_on_hse06": ["Here the spin changes on the atoms beside the Cl, and hardly on the Cl itself."]}, {"charges": "0/−1", "above_valence_edge_in_hse06_ev": 0.78, "below_conduction_edge_in_hse06_ev": 4.47, "above_valence_edge_in_r2scan_ev": 0.03, "notes_on_hse06": ["Here the spin changes on the atoms beside the Cl, and hardly on the Cl itself."]}, {"charges": "+1/−1", "above_valence_edge_in_hse06_ev": 1.04, "below_conduction_edge_in_hse06_ev": 4.21, "above_valence_edge_in_r2scan_ev": 0.24}], "vertical_levels": [{"from_charge": "+1", "to_charge": "0", "above_valence_edge_in_hse06_ev": 4.59, "below_conduction_edge_in_hse06_ev": 0.65}, {"from_charge": "0", "to_charge": "−1", "above_valence_edge_in_hse06_ev": 2.59, "below_conduction_edge_in_hse06_ev": 2.66}], "u_by_charge_in_hse06_ev": {"0": -0.52}, "states_in_hse06": [{"charge": "+1", "unpaired_electrons": 0, "carriers": "on or beside the defect", "lowest_of_the_charges_tried_at_fermi_levels": "below 1.04 eV", "formation_energy_in_hse06_ev": -0.94, "formation_energy_in_r2scan_ev": -0.45, "correction_included_in_hse06_ev": 0.2, "bonds_of_the_added_Cl": "O at 1.66, La at 2.90 Å", "new_bonds_between_anions": ["O85–Cl111 at 1.66 Å"], "other_minima": [{"uncorrected_energy_over_this_in_hse06_ev": 0.33, "unpaired_electrons": 2, "carriers": "some trapped elsewhere in the film"}], "unpaired_electrons_tried_in_either_method": [0, 2], "starts": {"HSE06": 3, "r²SCAN": 23}, "largest_force_ev_per_angstrom": 0.009, "relaxed_positions_of_atoms_that_moved_over_0.15_angstrom": {"La23": [3.08, 9.51, 3.86], "La31": [0.59, 1.29, 5.21], "La34": [5.58, 0.84, 6.54], "La37": [8.06, 2.33, 0.88], "O41": [6.06, 3.75, 1.63], "O45": [3.67, 5.47, 0.79], "O46": [4.27, 15.59, 3.91], "O51": [5.3, 1.27, 2.12], "O53": [7.97, 0.3, 2.01], "O57": [1.21, -1.1, 5.3], "O80": [11.14, 9.29, 10.34], "O85": [3.87, 11.46, 5.51], "O87": [1.46, 0.7, 7.36], "O98": [6.41, 1.01, 4.34], "O108": [10.32, 1.85, 6.45], "O109": [4.69, 10.41, 2.53], "Cl111": [3.41, 0.9, 4.65]}}, {"charge": "0", "unpaired_electrons": 1, "carriers": "on or beside the defect", "formation_energy_in_hse06_ev": 0.36, "formation_energy_in_r2scan_ev": 0.01, "bonds_of_the_added_Cl": "Hf at 2.87, La at 2.92, La at 2.97, La at 3.22, La at 3.39 Å", "atoms_with_most_spin": [{"atom": "O85", "spin": 0.81, "from_the_added_atom_angstrom": 2.7, "bonds": "Hf at 2.18, La at 2.40, La at 2.62 Å"}], "other_minima": [{"uncorrected_energy_over_this_in_hse06_ev": -0.16, "unpaired_electrons": 1, "carriers": "some trapped elsewhere in the film"}], "unpaired_electrons_tried_in_either_method": [1], "starts": {"HSE06": 3, "r²SCAN": 22}, "largest_force_ev_per_angstrom": 0.024, "relaxed_positions_of_atoms_that_moved_over_0.15_angstrom": {"La22": [5.22, 8.78, 0.64], "La23": [3.02, 9.83, 3.59], "La27": [3.76, 6.1, 3.13], "La34": [5.49, 0.76, 6.42], "O41": [5.95, 3.81, 1.67], "O46": [4.6, 16.05, 4.05], "O57": [1.22, -1.1, 5.28], "O71": [3.39, 8.84, 6.84], "O82": [12.79, 1.66, 2.78], "O85": [3.91, 11.08, 5.71], "O87": [1.47, 0.67, 7.36], "O98": [6.47, 1.02, 4.28], "O102": [2.07, 11.38, 1.23], "O103": [6.33, 3.16, 5.67], "O106": [2.49, 7.94, 2.55], "O109": [4.73, 10.58, 2.33], "Cl111": [3.56, 1.43, 4.33]}}, {"charge": "−1", "unpaired_electrons": 0, "lowest_of_the_charges_tried_at_fermi_levels": "above 1.04 eV", "formation_energy_in_hse06_ev": 1.14, "formation_energy_in_r2scan_ev": 0.04, "correction_included_in_hse06_ev": -0.06, "bonds_of_the_added_Cl": "Hf at 2.62, La at 3.12, La at 3.17, La at 3.18, La at 3.21 Å", "unpaired_electrons_tried_in_either_method": [0], "starts": {"HSE06": 1, "r²SCAN": 12}, "largest_force_ev_per_angstrom": 0.047, "relaxed_positions_of_atoms_that_moved_over_0.15_angstrom": {"Hf14": [6.05, 3.17, 3.73], "La34": [5.38, 0.7, 6.29], "La37": [7.56, 2.03, 0.83], "O41": [5.7, 3.65, 1.77], "O43": [8.66, 3.65, 7.83], "O46": [5.22, 16.59, 4.47], "O51": [5.67, 0.79, 1.23], "O58": [7.3, 10.47, 4.42], "O74": [10.33, 4.49, 1.62], "O85": [3.69, 11.39, 5.71], "O98": [6.29, 1.12, 4.01], "O100": [5.66, 6.12, 6.8], "O103": [6.72, 2.98, 5.75], "O109": [4.65, 10.46, 2.52], "Cl111": [3.64, 2.23, 4.11]}}]}